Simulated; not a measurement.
{"material": "amorphous In₀.₉P₀.₁O₁.₆ on Si", "family": "amorphous insulators on silicon, germanium and other cubic channels", "design": {"channel": "Si", "host": "In", "guest": "P", "share": 0.1, "nitrogen": 0}, "what": "one periodic stack of amorphous In₀.₉P₀.₁O₁.₆ and Si(001), with two interfaces", "formula": "In45O96P5Si88", "method": "A stack is periodic, with two abrupt interfaces on Si(001), and has no native oxide, interlayer, hydrogen or fixed charge. The insulator has just enough extra anions to take the electrons of the faces' cut bonds. The insulator was melted and quenched between the faces by the learned potential PET-MAD, with every mass set to 25 u, under restraints that keep the channel whole, its back bonds free of anions, the anions apart and the film unpolarised. Then r²SCAN relaxed it for up to about eight steps at one k-point, with the channel's inner planes held, and lined up the two sides by the potentials at their atoms. The insulator's edges are medians over 6 cells of the glass alone, which PET-MAD quenched and r²SCAN relaxed. They are from PBE0 with 1/ε∞ of exact exchange, in one snapshot of PET-MAD's zero-point and 300 K vibrations. The channel's edges are HSE06's at r²SCAN's lattice, with the valence edge raised as spin–orbit coupling raises r²SCAN's. The code is our DFT code, but for the channel's lattice and spin–orbit shift and the glass's ε∞, which are VASP's.", "check_against_measurements": {"summary": "This method failed its check, against internal photoemission from one group on 12 channels and photoemission from seven groups on silicon. Between channels, a change in the insulator's conduction edge over the channel's valence edge was 0.68 eV off (root mean square), where 0.5 was allowed and predicting no change gives 0.70. A change of insulator was 0.69 eV off for electrons, against 0.64, and 0.87 for holes, against 0.92. Without silica, both were about twice as far off as predicting no change. Against internal photoemission, the conduction edges of insulators other than silica lay 0.5 eV too low on silicon, on average, and 0.5 eV too high on germanium. Barriers for holes were 0.7 eV too high on average, and Al₂O₃'s and HfO₂'s on silicon 0.9 to 2.3 eV too high. Nine of the alloy channels weren't compared, SiGe among them. The channel's gap, which the barrier for electrons subtracts, is unchecked, as are the density, the permittivity and the bonds.", "properties": {}}, "caveats": ["The potential feels no long-range field, and it sets where the ions near the interface end up, and so the interface's dipole. Melting eight pairs again in r²SCAN moved their mean barriers by up to 0.7 eV, and the standard errors leave that out.", "A stack has a gap if r²SCAN gives it over 0.3 eV at its one k-point. The others are averaged in, and the mean is unsound if they are the majority.", "By our own rule, a cell is partly crystallised if its cations' strongest Bragg peak is over half a perfect crystal's. Glassy ones have 0.15 to 0.4 of it, and some lie between.", "The hybrid's gaps of these glasses can miss those of real films by about 2 eV either way. Silica's is 9.9 eV against a measured 8.9 (Afanas'ev and Stesmans, 2000)."], "this_stack": {"electron_barrier_ev": null, "hole_barrier_ev": null, "r2scan_gap_at_one_k_point_ev": 0.3}, "mean_of_all_stacks": {"electron_barrier_ev": null, "hole_barrier_ev": null, "percent_with_a_gap": 20.0}, "partly_crystallised": false, "strongest_bragg_peak_of_the_cations": 0.351, "mean_atom_of_the_channel_faces": {"bonds_to_insulator_anions": 2.125, "bonds_to_insulator_cations": 0.0, "bonds_along_the_face": 0.0, "share_with_under_four_bonds": 0.0}, "largest_force_left_ev_angstrom": 0.054, "quench_ps": 14.4, "structure_from_learned_potential": {"lattice_angstrom": [[10.88, 0.0, 0.0], [0.0, 10.88, 0.0], [0.0, 0.0, 32.172]], "sites_fractional": [["Si", 0.0039, 0.0507, 0.4464], ["Si", 0.2374, 0.2085, 0.4276], ["Si", 0.0301, 0.5101, 0.4269], ["Si", 0.2401, 0.7175, 0.4178], ["Si", 0.5297, 0.0092, 0.4235], ["Si", 0.7225, 0.2345, 0.4245], ["Si", 0.5249, 0.518, 0.4209], ["Si", 0.7332, 0.7247, 0.4236], ["Si", 0.1293, 0.36, 0.3851], ["Si", 0.3795, 0.1146, 0.3824], ["Si", 0.1266, 0.87, 0.3816], ["Si", 0.3818, 0.616, 0.3773], ["Si", 0.6251, 0.3723, 0.3796], ["Si", 0.8798, 0.1195, 0.3867], ["Si", 0.6326, 0.8694, 0.38], ["Si", 0.8812, 0.616, 0.3842], ["Si", 0.9983, 0.2465, 0.3408], ["Si", 0.2496, 0.996, 0.3392], ["Si", 0.9986, 0.7484, 0.3399], ["Si", 0.2471, 0.4904, 0.3392], ["Si", 0.4959, 0.2476, 0.3388], ["Si", 0.7559, 0.0008, 0.3397], ["Si", 0.5013, 0.7515, 0.3376], ["Si", 0.7529, 0.4997, 0.3391], ["Si", 0.125, 0.125, 0.2959], ["Si", 0.375, 0.375, 0.2959], ["Si", 0.125, 0.625, 0.2959], ["Si", 0.375, 0.875, 0.2959], ["Si", 0.625, 0.125, 0.2959], ["Si", 0.875, 0.375, 0.2959], ["Si", 0.625, 0.625, 0.2959], ["Si", 0.875, 0.875, 0.2959], ["Si", 0.0, 0.0, 0.2536], ["Si", 0.25, 0.25, 0.2536], ["Si", 0.0, 0.5, 0.2536], ["Si", 0.25, 0.75, 0.2536], ["Si", 0.5, 0.0, 0.2536], ["Si", 0.75, 0.25, 0.2536], ["Si", 0.5, 0.5, 0.2536], ["Si", 0.75, 0.75, 0.2536], ["Si", 0.125, 0.375, 0.2114], ["Si", 0.375, 0.125, 0.2114], ["Si", 0.125, 0.875, 0.2114], ["Si", 0.375, 0.625, 0.2114], ["Si", 0.625, 0.375, 0.2114], ["Si", 0.875, 0.125, 0.2114], ["Si", 0.625, 0.875, 0.2114], ["Si", 0.875, 0.625, 0.2114], ["Si", 0.0, 0.25, 0.1691], ["Si", 0.25, 0.0, 0.1691], ["Si", 0.0, 0.75, 0.1691], ["Si", 0.25, 0.5, 0.1691], ["Si", 0.5, 0.25, 0.1691], ["Si", 0.75, 0.0, 0.1691], ["Si", 0.5, 0.75, 0.1691], ["Si", 0.75, 0.5, 0.1691], ["Si", 0.125, 0.125, 0.1268], ["Si", 0.375, 0.375, 0.1268], ["Si", 0.125, 0.625, 0.1268], ["Si", 0.375, 0.875, 0.1268], ["Si", 0.625, 0.125, 0.1268], ["Si", 0.875, 0.375, 0.1268], ["Si", 0.625, 0.625, 0.1268], ["Si", 0.875, 0.875, 0.1268], ["Si", 0.003, 0.9986, 0.083], ["Si", 0.2544, 0.2483, 0.081], ["Si", 0.0058, 0.4969, 0.0845], ["Si", 0.241, 0.7586, 0.0846], ["Si", 0.4954, 0.003, 0.0827], ["Si", 0.7536, 0.2497, 0.0865], ["Si", 0.4985, 0.5019, 0.084], ["Si", 0.7458, 0.7537, 0.0827], ["Si", 0.1388, 0.3844, 0.0385], ["Si", 0.3708, 0.1181, 0.035], ["Si", 0.1295, 0.8845, 0.037], ["Si", 0.3703, 0.6352, 0.045], ["Si", 0.6284, 0.371, 0.0449], ["Si", 0.8843, 0.1356, 0.0432], ["Si", 0.6201, 0.8818, 0.0388], ["Si", 0.8759, 0.6213, 0.0445], ["Si", 0.9953, 0.2778, 0.9983], ["Si", 0.2782, 0.9838, 0.9761], ["Si", 0.0113, 0.7299, 0.0018], ["Si", 0.2372, 0.5439, 0.9956], ["Si", 0.5248, 0.2367, 0.9996], ["Si", 0.7379, 0.0342, 0.0026], ["Si", 0.4706, 0.7677, 0.9994], ["Si", 0.7755, 0.4726, 0.0035], ["O", 0.0705, 0.7199, 0.522], ["O", 0.8348, 0.2875, 0.8055], ["O", 0.915, 0.9158, 0.7104], ["In", 0.2552, 0.187, 0.5297], ["O", 0.5363, 0.0595, 0.7789], ["In", 0.6206, 0.8606, 0.5068], ["O", 0.5393, 0.5145, 0.5494], ["In", 0.4816, 0.8407, 0.7758], ["O", 0.2486, 0.83, 0.6116], ["O", 0.7677, 0.7827, 0.4694], ["In", 0.265, 0.8864, 0.6827], ["O", 0.4168, 0.2769, 0.5524], ["In", 0.6574, 0.3982, 0.6809], ["O", 0.6225, 0.6257, 0.4356], ["O", 0.0407, 0.6612, 0.6658], ["O", 0.7239, 0.7446, 0.5562], ["O", 0.1199, 0.37, 0.8093], ["In", 0.9313, 0.396, 0.7606], ["O", 0.4795, 0.3248, 0.9625], ["O", 0.033, 0.2071, 0.753], ["O", 0.3028, 0.8893, 0.7964], ["O", 0.119, 0.6341, 0.9849], ["O", 0.7908, 0.2992, 0.8972], ["O", 0.3601, 0.8552, 0.9788], ["In", 0.7539, 0.1228, 0.9153], ["In", 0.564, 0.6672, 0.8559], ["In", 0.1261, 0.6134, 0.7288], ["In", 0.6162, 0.834, 0.6837], ["In", 0.0059, 0.6571, 0.833], ["In", 0.4035, 0.5783, 0.6782], ["O", 0.0445, 0.1802, 0.8709], ["P", 0.2908, 0.1696, 0.6451], ["In", 0.9002, 0.8075, 0.5207], ["In", 0.6595, 0.6085, 0.6031], ["O", 0.723, 0.5622, 0.8233], ["P", 0.1729, 0.9044, 0.7792], ["O", 0.1497, 0.0882, 0.439], ["In", 0.7514, 0.9138, 0.5914], ["In", 0.9692, 0.1314, 0.8149], ["O", 0.9957, 0.1305, 0.5667], ["O", 0.6266, 0.1207, 0.4334], ["O", 0.6374, 0.1398, 0.9829], ["O", 0.9543, 0.8616, 0.5873], ["O", 0.0923, 0.9635, 0.6566], ["O", 0.2752, 0.708, 0.7002], ["O", 0.568, 0.3159, 0.8061], ["P", 0.2111, 0.4166, 0.8417], ["O", 0.4639, 0.7803, 0.5343], ["O", 0.2837, 0.4848, 0.736], ["O", 0.5599, 0.9829, 0.5935], ["In", 0.6959, 0.3916, 0.8493], ["In", 0.2425, 0.6713, 0.9013], ["O", 0.4985, 0.9493, 0.4681], ["In", 0.7381, 0.9057, 0.8527], ["In", 0.8175, 0.1723, 0.5189], ["In", 0.5401, 0.1745, 0.5946], ["O", 0.1476, 0.9873, 0.946], ["O", 0.8074, 0.0343, 0.7935], ["O", 0.9951, 0.4736, 0.4738], ["O", 0.8968, 0.3289, 0.551], ["In", 0.5732, 0.3559, 0.5105], ["O", 0.8842, 0.3774, 0.9882], ["In", 0.8231, 0.6352, 0.9203], ["In", 0.191, 0.3151, 0.7344], ["O", 0.0814, 0.7614, 0.8848], ["In", 0.9643, 0.4749, 0.647], ["O", 0.4536, 0.8985, 0.7141], ["O", 0.6158, 0.0414, 0.8829], ["O", 0.9493, 0.1555, 0.4757], ["O", 0.9903, 0.5737, 0.7754], ["O", 0.7767, 0.4584, 0.73], ["In", 0.6942, 0.1857, 0.7723], ["In", 0.4303, 0.8436, 0.593], ["O", 0.6526, 0.0291, 0.6848], ["O", 0.7729, 0.9732, 0.5283], ["O", 0.7772, 0.4976, 0.6393], ["O", 0.8645, 0.7853, 0.8214], ["O", 0.1095, 0.778, 0.7728], ["O", 0.1259, 0.3194, 0.552], ["In", 0.983, 0.3442, 0.8984], ["O", 0.0477, 0.4324, 0.7066], ["In", 0.1809, 0.8579, 0.4954], ["In", 0.9422, 0.8214, 0.6547], ["O", 0.56, 0.8548, 0.8335], ["O", 0.0497, 0.2468, 0.9522], ["In", 0.4459, 0.9512, 0.8842], ["O", 0.7197, 0.5218, 0.9595], ["In", 0.4744, 0.1058, 0.7178], ["O", 0.6777, 0.2194, 0.6407], ["O", 0.3559, 0.0611, 0.9394], ["O", 0.1934, 0.2111, 0.6762], ["In", 0.0808, 0.5163, 0.5281], ["In", 0.8525, 0.8627, 0.7653], ["In", 0.1065, 0.9833, 0.5907], ["O", 0.2698, 0.5521, 0.5468], ["O", 0.0221, 0.5527, 0.5883], ["O", 0.1365, 0.6163, 0.4309], ["O", 0.6802, 0.7818, 0.7437], ["O", 0.6, 0.2518, 0.7203], ["O", 0.9409, 0.5282, 0.8843], ["O", 0.54, 0.5213, 0.7199], ["O", 0.7062, 0.753, 0.8936], ["O", 0.3437, 0.3842, 0.8278], ["In", 0.9917, 0.9064, 0.9189], ["In", 0.1665, 0.6543, 0.6097], ["O", 0.5317, 0.4782, 0.6347], ["In", 0.4085, 0.616, 0.5079], ["O", 0.7271, 0.3002, 0.4709], ["O", 0.8256, 0.0428, 0.6329], ["O", 0.8804, 0.006, 0.8804], ["O", 0.1985, 0.5597, 0.847], ["In", 0.2081, 0.1498, 0.9034], ["O", 0.8389, 0.1723, 0.6962], ["O", 0.5572, 0.4941, 0.8841], ["O", 0.5082, 0.7293, 0.6394], ["O", 0.4941, 0.64, 0.7926], ["O", 0.3366, 0.0931, 0.8581], ["O", 0.3986, 0.2598, 0.6377], ["O", 0.5329, 0.6804, 0.9658], ["O", 0.7546, 0.7828, 0.6424], ["O", 0.2905, 0.2564, 0.4717], ["O", 0.2761, 0.5173, 0.6342], ["O", 0.0086, 0.9204, 0.4731], ["In", 0.512, 0.5034, 0.9451], ["O", 0.1924, 0.3613, 0.8858], ["O", 0.3515, 0.2272, 0.7526], ["O", 0.304, 0.5427, 0.9491], ["O", 0.9321, 0.7616, 0.9589], ["O", 0.0907, 0.9804, 0.8077], ["O", 0.359, 0.0544, 0.6639], ["O", 0.0061, 0.2993, 0.6209], ["In", 0.6817, 0.5944, 0.762], ["In", 0.0196, 0.0797, 0.7041], ["In", 0.4392, 0.4568, 0.7738], ["O", 0.1806, 0.9728, 0.7359], ["P", 0.7498, 0.1166, 0.6644], ["O", 0.401, 0.7624, 0.8879], ["O", 0.223, 0.9971, 0.5363], ["O", 0.8162, 0.0009, 0.961], ["O", 0.6525, 0.2184, 0.5459], ["In", 0.3897, 0.4395, 0.5897], ["O", 0.3059, 0.7472, 0.4639], ["In", 0.4197, 0.1865, 0.812], ["O", 0.2379, 0.1329, 0.6029], ["O", 0.4709, 0.4718, 0.4668], ["P", 0.0041, 0.2713, 0.5745]]}, "structure_after_r2scan": {"lattice_angstrom": [[10.88, 0.0, 0.0], [0.0, 10.88, 0.0], [0.0, 0.0, 32.172]], "sites_fractional": [["Si", 0.9939, 0.0673, 0.4465], ["Si", 0.2297, 0.2151, 0.426], ["Si", 0.0263, 0.515, 0.429], ["Si", 0.2385, 0.7201, 0.4194], ["Si", 0.5252, 0.0148, 0.422], ["Si", 0.7141, 0.2422, 0.4245], ["Si", 0.5198, 0.5245, 0.4208], ["Si", 0.7276, 0.7326, 0.4236], ["Si", 0.1233, 0.3664, 0.3855], ["Si", 0.3773, 0.1223, 0.3825], ["Si", 0.1383, 0.8642, 0.3774], ["Si", 0.3778, 0.6214, 0.3763], ["Si", 0.6204, 0.3791, 0.3787], ["Si", 0.873, 0.1275, 0.3862], ["Si", 0.6291, 0.8743, 0.3795], ["Si", 0.8781, 0.6204, 0.3862], ["Si", 0.9976, 0.2485, 0.3408], ["Si", 0.2531, 0.0022, 0.3386], ["Si", 0.9953, 0.7478, 0.3403], ["Si", 0.2448, 0.4914, 0.3392], ["Si", 0.4963, 0.2491, 0.3384], ["Si", 0.755, 0.0023, 0.3396], ["Si", 0.5019, 0.7532, 0.3373], ["Si", 0.754, 0.5028, 0.3394], ["Si", 0.125, 0.125, 0.2959], ["Si", 0.375, 0.375, 0.2959], ["Si", 0.125, 0.625, 0.2959], ["Si", 0.375, 0.875, 0.2959], ["Si", 0.625, 0.125, 0.2959], ["Si", 0.875, 0.375, 0.2959], ["Si", 0.625, 0.625, 0.2959], ["Si", 0.875, 0.875, 0.2959], ["Si", 0.0, 0.0, 0.2536], ["Si", 0.25, 0.25, 0.2536], ["Si", 0.0, 0.5, 0.2536], ["Si", 0.25, 0.75, 0.2536], ["Si", 0.5, 0.0, 0.2536], ["Si", 0.75, 0.25, 0.2536], ["Si", 0.5, 0.5, 0.2536], ["Si", 0.75, 0.75, 0.2536], ["Si", 0.125, 0.375, 0.2114], ["Si", 0.375, 0.125, 0.2114], ["Si", 0.125, 0.875, 0.2114], ["Si", 0.375, 0.625, 0.2114], ["Si", 0.625, 0.375, 0.2114], ["Si", 0.875, 0.125, 0.2114], ["Si", 0.625, 0.875, 0.2114], ["Si", 0.875, 0.625, 0.2114], ["Si", 0.0, 0.25, 0.1691], ["Si", 0.25, 0.0, 0.1691], ["Si", 0.0, 0.75, 0.1691], ["Si", 0.25, 0.5, 0.1691], ["Si", 0.5, 0.25, 0.1691], ["Si", 0.75, 0.0, 0.1691], ["Si", 0.5, 0.75, 0.1691], ["Si", 0.75, 0.5, 0.1691], ["Si", 0.125, 0.125, 0.1268], ["Si", 0.375, 0.375, 0.1268], ["Si", 0.125, 0.625, 0.1268], ["Si", 0.375, 0.875, 0.1268], ["Si", 0.625, 0.125, 0.1268], ["Si", 0.875, 0.375, 0.1268], ["Si", 0.625, 0.625, 0.1268], ["Si", 0.875, 0.875, 0.1268], ["Si", 0.0028, 0.9979, 0.0831], ["Si", 0.2543, 0.2489, 0.0812], ["Si", 0.0056, 0.4964, 0.0854], ["Si", 0.2411, 0.7575, 0.084], ["Si", 0.4943, 0.0029, 0.0823], ["Si", 0.7533, 0.2486, 0.0874], ["Si", 0.4972, 0.5022, 0.0842], ["Si", 0.7447, 0.7535, 0.083], ["Si", 0.135, 0.3842, 0.0387], ["Si", 0.3664, 0.1171, 0.0348], ["Si", 0.1228, 0.8801, 0.0359], ["Si", 0.3693, 0.6335, 0.0436], ["Si", 0.6237, 0.3662, 0.0466], ["Si", 0.8811, 0.1328, 0.044], ["Si", 0.6173, 0.8787, 0.0381], ["Si", 0.872, 0.6162, 0.046], ["Si", 0.9892, 0.2755, 0.0005], ["Si", 0.2594, 0.9782, 0.9794], ["Si", 0.0023, 0.7251, 0.0027], ["Si", 0.2301, 0.5443, 0.9957], ["Si", 0.5208, 0.2343, 0.0007], ["Si", 0.7344, 0.0324, 0.0037], ["Si", 0.4661, 0.768, 0.9974], ["Si", 0.7707, 0.4658, 0.0069], ["O", 0.0549, 0.7373, 0.52], ["O", 0.8258, 0.2952, 0.8054], ["O", 0.8846, 0.9536, 0.7082], ["In", 0.2402, 0.2087, 0.5306], ["O", 0.5129, 0.0762, 0.7796], ["In", 0.6086, 0.8743, 0.507], ["O", 0.5321, 0.5312, 0.5493], ["In", 0.4674, 0.8797, 0.7761], ["O", 0.2319, 0.8565, 0.6121], ["O", 0.7568, 0.794, 0.469], ["In", 0.251, 0.9137, 0.6824], ["O", 0.405, 0.2944, 0.5518], ["In", 0.6432, 0.4241, 0.6823], ["O", 0.619, 0.6307, 0.4345], ["O", 0.0096, 0.6832, 0.6707], ["O", 0.7097, 0.7644, 0.5559], ["O", 0.1156, 0.3673, 0.8122], ["In", 0.9064, 0.4279, 0.7648], ["O", 0.4754, 0.3202, 0.9627], ["O", 0.0178, 0.2241, 0.753], ["O", 0.2726, 0.8731, 0.7897], ["O", 0.1138, 0.637, 0.9818], ["O", 0.7741, 0.2951, 0.8986], ["O", 0.356, 0.8573, 0.9785], ["In", 0.7344, 0.1197, 0.9161], ["In", 0.5216, 0.6815, 0.8635], ["In", 0.1122, 0.6338, 0.7301], ["In", 0.5995, 0.8551, 0.6847], ["In", 0.9456, 0.6457, 0.8387], ["In", 0.3905, 0.5963, 0.6794], ["O", 0.0214, 0.1796, 0.8732], ["P", 0.2742, 0.1976, 0.6457], ["In", 0.8865, 0.8263, 0.5208], ["In", 0.6433, 0.6287, 0.6033], ["O", 0.7752, 0.5411, 0.8158], ["P", 0.1501, 0.9224, 0.7737], ["O", 0.138, 0.0943, 0.4326], ["In", 0.7348, 0.9356, 0.5908], ["In", 0.9583, 0.1477, 0.8142], ["O", 0.978, 0.1526, 0.5687], ["O", 0.6234, 0.125, 0.4325], ["O", 0.6335, 0.1371, 0.9833], ["O", 0.9368, 0.8849, 0.5874], ["O", 0.074, 0.9879, 0.6568], ["O", 0.2473, 0.7264, 0.6915], ["O", 0.5621, 0.3187, 0.812], ["P", 0.1995, 0.4175, 0.8465], ["O", 0.4501, 0.7958, 0.5343], ["O", 0.2712, 0.5079, 0.7379], ["O", 0.5442, 0.002, 0.5922], ["In", 0.6947, 0.4044, 0.8516], ["In", 0.2067, 0.6733, 0.9049], ["O", 0.4883, 0.9553, 0.466], ["In", 0.7136, 0.911, 0.8504], ["In", 0.8118, 0.19, 0.5199], ["In", 0.5251, 0.1927, 0.5941], ["O", 0.1313, 0.9767, 0.9459], ["O", 0.7906, 0.0456, 0.7949], ["O", 0.9944, 0.4836, 0.4764], ["O", 0.8842, 0.3522, 0.5521], ["In", 0.5654, 0.3714, 0.5119], ["O", 0.8788, 0.3745, 0.9876], ["In", 0.7906, 0.6407, 0.9266], ["In", 0.1716, 0.3393, 0.739], ["O", 0.0432, 0.7569, 0.8859], ["In", 0.9456, 0.4971, 0.6495], ["O", 0.4338, 0.9209, 0.7137], ["O", 0.5921, 0.0415, 0.8848], ["O", 0.9523, 0.171, 0.4785], ["O", 0.0037, 0.5858, 0.7813], ["O", 0.7668, 0.4952, 0.728], ["In", 0.6809, 0.1978, 0.7744], ["In", 0.4153, 0.8601, 0.5931], ["O", 0.6328, 0.0549, 0.6862], ["O", 0.7624, 0.9919, 0.5268], ["O", 0.7612, 0.517, 0.6386], ["O", 0.8287, 0.7875, 0.8161], ["O", 0.066, 0.8163, 0.7578], ["O", 0.1124, 0.3391, 0.5548], ["In", 0.9637, 0.3417, 0.9035], ["O", 0.0295, 0.4542, 0.7094], ["In", 0.1695, 0.8733, 0.4953], ["In", 0.9227, 0.8476, 0.6557], ["O", 0.5282, 0.8612, 0.8352], ["O", 0.0433, 0.24, 0.9544], ["In", 0.4188, 0.9599, 0.8894], ["O", 0.7026, 0.5193, 0.9655], ["In", 0.457, 0.1355, 0.7188], ["O", 0.6515, 0.245, 0.6427], ["O", 0.3339, 0.0629, 0.9418], ["O", 0.1791, 0.2394, 0.6776], ["In", 0.072, 0.5399, 0.532], ["In", 0.8509, 0.8814, 0.7636], ["In", 0.0921, 0.0022, 0.5906], ["O", 0.264, 0.5566, 0.5437], ["O", 0.0177, 0.579, 0.5926], ["O", 0.1355, 0.6191, 0.4306], ["O", 0.6566, 0.8057, 0.7459], ["O", 0.5853, 0.2792, 0.7246], ["O", 0.909, 0.524, 0.8919], ["O", 0.5251, 0.5427, 0.7217], ["O", 0.6913, 0.7528, 0.8899], ["O", 0.3352, 0.392, 0.8338], ["In", 0.966, 0.907, 0.9215], ["In", 0.1527, 0.68, 0.6223], ["O", 0.5168, 0.4995, 0.6353], ["In", 0.4018, 0.6291, 0.5081], ["O", 0.7206, 0.3078, 0.4704], ["O", 0.8009, 0.0709, 0.6319], ["O", 0.856, 0.0014, 0.8806], ["O", 0.1802, 0.557, 0.8528], ["In", 0.1843, 0.1492, 0.9069], ["O", 0.8186, 0.2016, 0.6952], ["O", 0.5679, 0.5096, 0.8878], ["O", 0.493, 0.7485, 0.6402], ["O", 0.5038, 0.6174, 0.8016], ["O", 0.3123, 0.0964, 0.859], ["O", 0.3797, 0.2881, 0.6369], ["O", 0.5235, 0.6865, 0.9605], ["O", 0.7368, 0.8078, 0.6426], ["O", 0.278, 0.2599, 0.4708], ["O", 0.2636, 0.533, 0.6353], ["O", 0.9991, 0.9308, 0.4683], ["In", 0.5012, 0.5002, 0.9477], ["O", 0.1749, 0.3562, 0.8895], ["O", 0.3429, 0.2614, 0.7572], ["O", 0.2958, 0.5386, 0.9491], ["O", 0.9127, 0.7593, 0.9625], ["O", 0.0746, 0.9926, 0.8058], ["O", 0.3453, 0.085, 0.6652], ["O", 0.989, 0.3214, 0.6228], ["In", 0.6699, 0.6187, 0.7664], ["In", 0.001, 0.1115, 0.7014], ["In", 0.4301, 0.455, 0.7737], ["O", 0.1749, 0.0087, 0.7353], ["P", 0.7281, 0.1422, 0.6647], ["O", 0.3632, 0.7712, 0.8899], ["O", 0.2016, 0.0186, 0.5349], ["O", 0.8099, 0.9994, 0.9612], ["O", 0.6454, 0.2357, 0.547], ["In", 0.3754, 0.4579, 0.5899], ["O", 0.297, 0.7593, 0.4647], ["In", 0.4051, 0.2023, 0.818], ["O", 0.2203, 0.1545, 0.6043], ["O", 0.4648, 0.48, 0.4663], ["P", 0.9891, 0.2936, 0.5765]]}, "definitions": "The barrier for holes is the channel's valence edge less the insulator's, and that for electrons is the insulator's conduction edge less the channel's. By our own rule, the glass's valence edge passes over one filled level for every 20 anions, which in oxides usually puts it 0.2 to 0.7 eV under the highest, and with nitrogen can put it further. Its conduction edge passes over up to as many empty levels that are spread over fewer than ten atoms.", "notes_on_the_results": {"why_null": "Most of this design's stacks have no gap, so charge can cross their interfaces and pin the line-up. The mean barriers are left null, as are those of each stack with no gap."}, "run_times": ["r²SCAN and HSE06 on the channel's crystal in our DFT code (8 atoms): 26 s on 16 vCPUs (Intel Xeon).", "melt, quench and vibrations of the glass with PET-MAD, 6 runs (114 atoms): 1,797 to 3,970 s each on 4 vCPUs (AMD EPYC).", "r²SCAN relaxation of the glass in our DFT code, 6 runs (114 atoms): 369 to 705 s each on 16 vCPUs (AMD EPYC, Intel Xeon).", "levels of the glass in our DFT code, once with HSE06 and twice with dielectric-dependent PBE0, 6 runs (114 atoms): 285 to 582 s each on 16 vCPUs (AMD EPYC).", "melt and quench of the insulator on the channel with PET-MAD, 10 runs (234 atoms): 778 to 1,244 s each on 16 vCPUs (AMD EPYC).", "r²SCAN relaxation of the stack in our DFT code, 10 runs (234 atoms): 171 to 320 s each on 16 vCPUs (AMD EPYC, Intel Xeon)."]}